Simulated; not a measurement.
{"material": "amorphous Co₆₈B₂₂C₁₀", "nominal_atomic_percent": {"B": 22.0, "C": 10.0, "Co": 68.0}, "how_its_cells_were_made": "The learned potential PET-OMat-S 1.0 cooled 4 melts of about 100 atoms (starting temperature 2400 to 2500 K) at 65 to 68 K/ps, with its pressure corrected to DFT's, to 45% of their starting temperature, and then to 300 K in a few ps. VASP, in r²SCAN at one k-point, with collinear spin from a ferromagnetic start, then relaxed each glass's atoms and volume at 0 K. So fast a quench leaves more disorder than a real glass has, and the composition may really crystallise or unmix.", "cell": "Number 2 of 4. One cell's values scatter about the glass's.", "atoms_in_the_cell": {"B": 22, "C": 10, "Co": 68}, "structure": {"method": "A learned potential's quench, relaxed in r²SCAN by VASP.", "cubic_cell_side_angstrom": 9.669, "positions_angstrom": {"B": [[9.2, 9.31, 7.79], [3.12, 1.16, 2.99], [1.57, 7.19, 1.84], [7.28, 2.37, 1.01], [4.85, 8.55, 4.34], [4.89, 0.24, 0.6], [6.43, 2.89, 5.32], [5.56, 7.61, 3.05], [3.38, 8.22, 7.53], [5.88, 0.58, 7.52], [6.54, 6.96, 7.89], [1.75, 4.56, 8.41], [7.69, 5.66, 8.31], [1.83, 3.85, 2.8], [4.58, 1.29, 8.74], [1.57, 0.66, 0.51], [4.31, 5.52, 5.37], [5.71, 3.29, 3.57], [8.35, 4.78, 2.74], [9.12, 4.93, 5.55], [6.92, 8.16, 5.84], [4.71, 4.76, 1.31]], "C": [[8.46, 8.98, 0.94], [9.07, 8.43, 3.78], [0.1, 2.24, 7.02], [9.42, 1.82, 3.49], [6.75, 0.58, 3.12], [4.59, 6.85, 9.26], [2.92, 2.92, 6.18], [0.75, 2.1, 0.46], [4.77, 4.2, 8.1], [3.04, 9.52, 6.61]], "Co": [[4.98, 8.83, 6.29], [1.32, 8.68, 6.83], [6.61, 4.07, 1.86], [8.14, 1.41, 7.63], [9.26, 7.69, 2.03], [3.45, 7.27, 3.28], [0.82, 6.35, 5.87], [1.06, 3.71, 6.26], [2.02, 6.63, 7.87], [4.98, 6.81, 1.36], [8.47, 5.4, 0.61], [7.79, 6.32, 6.34], [2.94, 0.13, 8.62], [1.22, 7.6, 3.93], [8.08, 3.55, 6.54], [1.2, 1.83, 2.3], [6.5, 1.06, 9.35], [9.66, 3.68, 3.96], [8.75, 6.47, 4.13], [5.9, 2.65, 7.41], [5.91, 4.89, 6.69], [2.41, 2.55, 4.34], [4.38, 9.3, 2.49], [5.7, 1.67, 1.95], [3.02, 2.76, 8.31], [5.71, 6.84, 4.98], [3.55, 5.19, 9.25], [4.5, 3.53, 5.15], [0.58, 5.47, 2.5], [6.58, 9.01, 1.53], [9.04, 3.22, 1.54], [6.8, 0.83, 5.7], [7.52, 7.45, 0.07], [8.9, 8.6, 5.68], [0.29, 3.18, 8.68], [5.2, 8.57, 8.86], [3.12, 7.2, 5.61], [7.55, 3.53, 9.02], [3.88, 3.22, 2.54], [5.94, 5.39, 9.26], [0.8, 0.96, 8.35], [7.1, 8.62, 3.95], [4.15, 1.4, 6.55], [2.89, 5.47, 1.93], [1.08, 5.97, 0.22], [0.87, 0.28, 4.19], [1.99, 3.59, 0.74], [2.95, 7.67, 0.36], [2.03, 9.16, 2.14], [3.26, 4.69, 6.87], [4.56, 6.64, 7.43], [7.14, 4.65, 4.44], [8.61, 0.27, 2.68], [5.07, 1.32, 4.18], [2.42, 5.11, 4.37], [9.07, 1.65, 5.38], [7.28, 8.8, 7.6], [9.27, 7.34, 7.98], [1.75, 1.34, 6.27], [9.51, 5.16, 7.72], [7.51, 2.29, 3.53], [3.09, 9.52, 4.65], [4.94, 5.29, 3.31], [8.79, 1.06, 0.33], [7.1, 6.43, 2.44], [3.38, 1.42, 0.98], [5.05, 3.13, 0.06], [0.56, 8.58, 0.01]]}}, "density": {"method": "The volume that VASP's r²SCAN gave after the learned potential's quench.", "known_error": "Against 31 measured amorphous metals it was 3% high on average, and its root-mean-square error in a change was 9%.", "g_per_cm3": 8.02}}